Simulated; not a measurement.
{"formula": "Ga2SbP", "space_group": "I-42d", "property": "surface energy and band edges", "of": {"face": "(0 0 1)", "termination": "half a plane of Ga, with SbP at 1.44 Å beneath it as cut"}, "method": {"name": "r²SCAN on a slab, with HSE06 for the band edges that are marked so", "program": "dft", "known_error": "In our tests on ten faces, ionisation energies were on average 0.4 eV off in HSE06 and 0.8 in r²SCAN, and up to 1.1 and 1.7 too low (MgO), and seven faces' affinities 0.3 and 0.4 eV off on average, and up to 0.9 and 1.2; the surface energy is untested."}, "notes": ["The band edges are the crystal's own, and leave out the face's states in the gap.", "The cut leaves half of one plane on each side, and a face that ends in a whole plane can have very different values.", "The cut breaks 6.0 Ga–P (2.38 Å) and 6.0 Ga–Sb (2.63 Å) bonds per nm², for the two new faces together.", "The slab is bare and stoichiometric. A learned potential (PET-OMat) chose its cut and starting positions, from which r²SCAN relaxed it, with its middle held. A reconstruction may have been missed.", "The remaining notes are on the crystal's structure and ground state.", "The gap in r²SCAN is typically 20 to 30% too narrow, by our tests.", "With spin–orbit coupling a gap in r²SCAN is usually too narrow, so it needn't be nearer the real one than the gap without."], "caution": "Some of these results are doubtful; see the notes after them.", "structure": {"cell": {"a": 5.795, "c": 11.494}, "sites": [["Ga", "8d", 0.2872, 0.25, 0.125], ["Sb", "4a", 0, 0, 0], ["P", "4b", 0, 0, 0.5]], "relaxed_in": "r²SCAN", "starting_structure": "a calculated one from the Alexandria database", "slab": {"atoms": 32, "thickness_A": 23.0, "surface_cell": {"a": 5.8, "b": 5.8, "gamma": 90.0}}}, "values": {"surface_energy_J_per_m2": 0.92, "ionisation_energy_eV": 4.66, "electron_affinity_eV": 3.43, "ionisation_energy_hse06_eV": 4.82, "electron_affinity_hse06_eV": 3.22, "gap_at_face_eV": 0.79, "empty_surface_states_below_conduction_bottom_eV": 0.44, "tensile_surface_stress_averaged_over_directions_N_per_m": 0.2, "outer_atoms_move_out_from_slab_middle_A": {"Ga": -1.15}}, "ground_state": {"method": "r²SCAN", "program": "dft", "energy_above_hull_meV_per_atom": 37, "magnetic_order": "none"}, "notes_on_the_results": {"notes": ["Relaxing moves Ga atoms by up to 1.1 Å, so the values are of a face that has rearranged, and may no longer end as it was cut.", "The values leave out spin–orbit coupling, which takes the crystal's gap from 1.23 to 1.13 eV, and can move both band edges."]}, "run_times": {"this_property": ["The learned potential PET-OMat, first guess at the structure, which DFT may not use (8 atoms): 10 s on 4 vCPUs (AMD EPYC).", "The learned potential PET-OMat, screening and relaxations of candidate slabs, 4 runs (at most 128 atoms): from 47 s (1 face) to 3.3 min (13 faces) on 16 vCPUs, summing to 6.1 min.", "r²SCAN relaxation in a fixed cell, 11 runs (cell with vacuum): from 18 s (32 atoms, 9 k-points, 4 steps) to 1.8 min (48 atoms, 6 k-points, 15 steps) on 16 vCPUs (AMD EPYC), summing to 10 min.", "r²SCAN single point, 11 runs: from 6 s (8 atoms, 54 k-points) to 2.4 min (8 atoms, 1,040 k-points) on 4 vCPUs (AMD EPYC), summing to 6.3 min.", "r²SCAN single point, 16 runs: from 16 s (48 atoms, 3 k-points, cell with vacuum) to 4.4 min (64 atoms, 50 k-points, cell with vacuum) on 16 vCPUs (AMD EPYC), summing to 16 min.", "r²SCAN single point with band energies, 4 runs (cell with vacuum): from 55 s (32 atoms, 25 k-points, bands at 28 k-points) to 2.2 min (64 atoms, 15 k-points, bands at 18 k-points) on 16 vCPUs (AMD EPYC), summing to 6.4 min.", "r²SCAN single point with band energies, 2 runs (8 atoms, bands at 1 k-point): 8 s (32 k-points) and 10 s (75 k-points) on 4 vCPUs (AMD EPYC).", "HSE06 single point with band energies (8 atoms, 75 k-points, bands at 3 k-points): 33 s on 16 vCPUs (AMD EPYC).", "HSE06 single point, 4 runs (cell with vacuum): from 5.2 min (24 atoms, 9 k-points) to 13 min (48 atoms, 3 k-points) on 16 vCPUs (AMD EPYC), summing to 35 min.", "HSE06 single point, unfinished (48 atoms, 6 k-points, cell with vacuum): 5.0 h on 16 vCPUs (AMD EPYC).", "Together these used 100 vCPU-hours.", "These runs were for 5 cuts of its faces together."]}}